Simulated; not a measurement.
{"formula": "AgIn5Se8", "space_group": "C2", "property": "spin–orbit splittings at the band edges", "method": {"name": "r²SCAN with spin–orbit coupling", "program": "dft", "known_error": "In our tests on 11 semiconductors with no atom heavier than tellurium, r²SCAN's split-off energies were typically 5% under the measured ones (in Carrier and Wei, arXiv:cond-mat/0403409), while its gaps are usually too narrow, and its spin splittings have had only one test against measurement (Sakano et al., arXiv:1205.3005)."}, "notes": ["The bands, and so the gap, were made self-consistent with spin–orbit coupling, with no atom moved.", "The remaining notes are on the crystal's structure and ground state.", "r²SCAN+rVV10 puts Cu's and Ag's filled d levels too high, so such a compound's gap is typically 0.6 to 1.1 eV too narrow, and can close."], "caution": "Some of these results are doubtful; see the notes after them.", "values": {"r²SCAN_gap_without_the_coupling_eV": 0.6, "r²SCAN_gap_with_the_coupling_eV": 0.57, "valence_top_at": "Γ", "conduction_bottom_at": "Γ", "valence_split_off_energy_eV": 0.19, "valence_spin_splitting_meV": 0, "valence_spin_splitting_coefficient_α_eV_Å": 0.1, "conduction_spin_splitting_meV": 0, "conduction_spin_splitting_coefficient_α_eV_Å": 0.1}, "measured": ["Measured on AgIn5Se8 (P-42m): band gap 1.1 eV (polycrystal, UV-vis absorption edge)."], "structure": {"cell": {"a": 8.262, "b": 11.597, "c": 8.277, "beta": 90.41}, "sites": [["Ag", "2a", 0, 0, 0], ["In", "2a", 0, 0.4817, 0], ["In", "2b", 0, 0.0072, 0.5], ["In", "2b", 0, 0.4913, 0.5], ["In", "4c", 0.2372, 0.2434, 0.2421], ["Se", "4c", 0.0151, 0.6276, 0.2482], ["Se", "4c", 0.0326, 0.1357, 0.7487], ["Se", "4c", 0.2439, 0.8601, 0.4807], ["Se", "4c", 0.246, 0.8565, 0.0235]], "relaxed_in": "r²SCAN+rVV10", "starting_structure": "a calculated one from the Materials Project"}, "ground_state": {"method": "r²SCAN+rVV10", "program": "dft", "energy_above_hull_meV_per_atom": 1, "magnetic_order": "none"}, "notes_on_the_results": {"notes": ["r²SCAN's gap with the coupling, 0.57 eV, is well under HSE06's with spin–orbit coupling, 1.04, which can make the spin splittings many times too large.", "Without the coupling, the valence edge at Γ has three levels within 255 meV. With it, the second pair of levels there lies 145 meV lower than the first, and the third 336 meV lower. That fits one threefold level which the crystal field has split, with a split-off energy of 192 meV, though the levels' orbitals weren't examined.", "Without the coupling, the conduction edge isn't a threefold level that lies clear of the other bands, so it gets no split-off energy.", "Spins at the valence edge: the band's two branches lie within 1 meV of each other. Near Γ they part by 2αk, with a linear coefficient α of 0.10 eV Å roughly along [0 0 1], under 0.05 roughly along [1 0 0], and next to nothing at right angles to both. The spins turn the opposite way to k as k goes round the point, in Dresselhaus's pattern. Their component along any one axis makes up at most 85% of their squared length, with each direction of k weighted by its splitting squared. Rashba's pattern makes up 14% of the spins' squared length, with the same weights.", "Spins at the conduction edge: the band's two branches lie within 1 meV of each other. Near Γ they part by 2αk, with a linear coefficient α of 0.10 eV Å roughly along [1 0 3], 0.06 roughly along [3 0 −1], and next to nothing at right angles to both. The spins turn the opposite way to k as k goes round the point, in Dresselhaus's pattern. Their component along any one axis makes up at most 71% of their squared length, with each direction of k weighted by its splitting squared. Rashba's pattern makes up 3% of the spins' squared length, with the same weights."]}, "run_times": {"this_property": ["r²SCAN single point (14 atoms, 30 k-points): 16 s on 4 vCPUs (AMD EPYC).", "r²SCAN single point (14 atoms, 128 k-points): 16 s on 16 vCPUs (AMD EPYC).", "r²SCAN single point with band energies (14 atoms, 63 k-points, bands at 113 k-points): 31 s on 16 vCPUs (AMD EPYC).", "r²SCAN single point with band energies (14 atoms, 63 k-points, bands at 5 k-points): 30 s on 4 vCPUs (AMD EPYC).", "r²SCAN+SOC single point with band energies (14 atoms, 45 k-points, with a search for the band edges over many further k-points): 1.8 min on 16 vCPUs (AMD EPYC).", "Together these used 44 vCPU-minutes."]}}